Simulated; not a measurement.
{"formula": "YFe2B2", "space_group": "I4/mmm", "property": "surface energy and work function", "of": {"face": "(0 0 1)", "termination": "half a plane of Y, with B at 1.33 Å beneath it as cut"}, "method": {"name": "r²SCAN on a slab", "program": "dft", "known_error": "In our r²SCAN tests on four faces of Fe and Ni, work functions were 0.25 to 1.0 eV too low, and Fe's mean surface energy matched measurement; other magnets' are untested."}, "notes": ["The slab was started in the crystal's magnetic order, and no other was tried at the face.", "The surface stress is rough: in our test on one face of a metal, it went from 0.8 to 1.9 N/m with the mesh and the thickness.", "The moments are sizes, for each element's outermost atoms, however deep those lie. Each is within a sphere whose radius is about 0.4 of its atom's shortest bond, so a change in that bond at the face changes the value by that alone.", "The cut leaves half of one plane on each side, and a face that ends in a whole plane can have very different values.", "The cut breaks 33.4 Y–B (2.78 Å), 33.4 Y–Fe (3.03 Å) and 16.7 Y–Y (3.46 Å) bonds per nm², for the two new faces together.", "The slab is bare and stoichiometric. A learned potential (PET-OMat) chose its cut and starting positions, from which r²SCAN relaxed it. A reconstruction may have been missed, and no other thickness was tried.", "The remaining notes are on the crystal's structure and ground state.", "r²SCAN puts the magnetic metals Cr, Fe and Co too low in energy beside many of their compounds, so one that has been made can seem unstable, most of all where that element is among its competing phases.", "r²SCAN can give a metal moments that are too large, or that the real one lacks, and can choose the wrong order."], "caution": "The crystal's structure or ground state is in some doubt; see the notes after the results.", "values": {"surface_energy_J_per_m2": 2.3, "work_function_eV": 2.49, "tensile_surface_stress_averaged_over_directions_N_per_m": 0.5, "outer_atoms_move_out_from_slab_middle_A": {"Y": -0.21}, "moment_within_spheres_of_topmost_atoms_μB": {"Fe": 1.57}, "their_moment_within_spheres_in_the_crystal_μB": {"Fe": 1.69}}, "structure": {"cell": {"a": 3.461, "c": 9.954}, "sites": [["Y", "2a", 0, 0, 0], ["Fe", "4d", 0, 0.5, 0.25], ["B", "4e", 0, 0, 0.3667]], "relaxed_in": "r²SCAN", "starting_structure": "a calculated one from the Materials Project", "slab": {"atoms": 30, "thickness_A": 14.9, "surface_cell": {"a": 4.89, "b": 4.89, "gamma": 90.0}}}, "ground_state": {"method": "r²SCAN", "program": "dft", "energy_above_hull_meV_per_atom": 48, "magnetic_order": "ferromagnetic", "kind_of_order_is_decided_in_this_method": false}, "notes_on_the_results": {"notes": ["Another cut of this face gives 2.1 J/m², as the mean of its two sides.", "The remaining notes are on the crystal's structure and ground state.", "Learned potentials relaxed some other structures of this formula and put them higher, and DFT didn't calculate them, so one may still be lower.", "The magnetic order is undecided, since the lowest states are too close to rank with confidence."]}, "run_times": {"this_property": ["The learned potential PET-OMat, first guess at the structure, which DFT may not use (5 atoms): 13 s on 4 vCPUs (AMD EPYC).", "The learned potential PET-OMat, screening and relaxations of candidate slabs, 3 runs (at most 96 atoms): from 36 s (1 face) to 98 s (13 faces) on 16 vCPUs, summing to 3.2 min.", "r²SCAN relaxation in a fixed cell, 5 runs (spin-polarised, cell with vacuum): from 24 s (15 atoms, 121 k-points, 5 steps) to 2.0 min (40 atoms, 44 k-points, 7 steps) on 16 vCPUs (AMD EPYC), summing to 6.0 min.", "r²SCAN single point, 8 runs (spin-polarised): from 30 s (15 atoms, 256 k-points, cell with vacuum) to 1.9 min (40 atoms, 96 k-points, cell with vacuum) on 16 vCPUs (AMD EPYC), summing to 9.1 min.", "r²SCAN single point, 2 runs (5 atoms, 3,584 k-points, spin-polarised): 63 s to 2.0 min each on 4 vCPUs (AMD EPYC).", "Together these used 5.1 vCPU-hours.", "These runs were for 5 cuts of its faces together."]}}